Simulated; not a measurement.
{"material": "amorphous As₄₁Te₅₉", "family": "selector and phase-change alloys", "design": {"base": "Te", "second": "As", "second_percent": 41, "third": null, "third_percent": 0, "fourth": null, "fourth_percent": 0}, "nominal_atomic_percent": {"As": 41.0, "Te": 59.0}, "method": "One cell of this glass, which learned potentials quenched from the melt and DFT then relaxed. One cell's values scatter about the glass's. The melts were cooled under a load, which was chosen to bring six trial glasses near their measured densities. So fast a quench leaves more disorder than a real glass has, and the composition may really crystallise or unmix. VASP then calculated the cells in r²SCAN+rVV10 at one k-point, without spin. A learned potential proposes how the ions follow a strain or a field, and directions in which it slides are pinned. That can leave one cell's modulus a fifth too high. The moduli are Voigt's averages, an upper bound. Neighbours are counted within 0.4 Å of the sum of their covalent radii but not across four-membered rings, and their means are over the atoms. The mean bond length averages each kind of bond's median. The formation energy is from the elements' crystals and molecules, with no correction. The electrons' responses are plain r²SCAN's. The spectrum is of independent electrons on a finer mesh, with the empty bands raised by HSE06's shift. Tauc's line is fitted where α is 100,000 to 400,000 per cm. The index is at 1550 nm, from that spectrum alone. The index leaves out the defects' absorption, below the Tauc gap or under 0.25 eV in r²SCAN. A nearly gapless cell's index can be a fifth from the others'.", "check_against_measurements": {"summary": "Against measurements on chalcogenide films and glasses, this method's mean error, and its root-mean-square error in a change, were: density 3% low and 4% (32 cases, and 1 with no value); Young's modulus 14% low and 20% (32 cases); index 7% high and 11% (18 cases); dielectric constant κ 4% high and 24% (8 cases, and 2 with no value); Tauc gap 22% low and 29% (27 cases). Over amorphous materials of all sorts, they were 1% high and 2% for 50 bond lengths, and 1% high and 13% for 53 coordination numbers. Between like materials the Tauc gap did no better than predicting no change. There were too few cases to judge dielectric constant κ. No formation energy or thermal conductivity was compared.", "properties": {"density": {"bar": "met", "least_change_taken_as_resolved": "10%"}, "Young's modulus": {"bar": "missed, with an error in a change of 20%, against a bar of 13% and 44% for predicting no change", "least_change_taken_as_resolved": "22%"}, "refractive index": {"bar": "missed, with an error in a change of 11%, against a bar of 3.5% and 22% for predicting no change", "least_change_taken_as_resolved": "13%"}, "mean bond length": {"bar": "missed, with an error in a change of 2.7% among films, against a bar of 2% and 22% for predicting no change", "least_change_taken_as_resolved": "4%"}, "mean coordination number": {"bar": "missed, with an error in a change of 13% (15% among films), against a bar of 10% and 69% for predicting no change", "least_change_taken_as_resolved": "17%"}}, "failed": {"Tauc gap, between like materials": "an error in a change of 29%, against a bar of 9% and 24% for predicting no change"}}, "atoms_in_the_cell": {"As": 42, "Te": 60}, "density_g_per_cm3": 5.341, "youngs_modulus_gpa": 18.787, "mean_coordination": 2.51, "mean_bond_length_angstrom": 2.66, "formation_energy_ev_per_atom": 0.116, "bulk_modulus_gpa": 16.979, "shear_modulus_gpa": 7.14, "failures": [], "structure_from_the_learned_potential": {"cubic_cell_side_angstrom": 14.724, "positions_angstrom": {"As": [[14.3, 11.799, 5.985], [6.688, 14.517, 12.516], [7.657, 8.164, 9.334], [6.501, 0.285, 9.294], [0.671, 12.58, 14.342], [10.291, 7.101, 4.12], [13.444, 0.182, 11.94], [7.307, 3.474, 13.305], [8.898, 1.687, 12.687], [14.05, 2.564, 12.315], [1.388, 5.329, 11.691], [5.986, 0.796, 6.897], [5.397, 1.928, 12.788], [0.827, 1.653, 5.73], [4.238, 14.124, 9.685], [1.446, 2.917, 11.103], [9.755, 8.635, 2.269], [3.88, 2.081, 7.204], [8.25, 11.697, 2.673], [1.338, 4.546, 2.668], [2.717, 8.607, 1.625], [11.002, 4.443, 12.162], [13.302, 14.519, 3.889], [3.541, 5.755, 10.55], [4.302, 6.882, 2.458], [6.935, 4.833, 11.198], [13.285, 0.771, 6.127], [2.051, 0.445, 7.504], [4.97, 5.677, 12.556], [12.193, 11.116, 13.73], [11.494, 10.363, 2.705], [13.113, 9.804, 0.917], [9.046, 5.921, 14.278], [13.459, 8.094, 11.83], [12.236, 10.48, 6.416], [7.616, 12.85, 8.609], [11.018, 7.377, 0.128], [7.648, 9.437, 3.315], [1.98, 7.245, 14.453], [13.403, 8.999, 8.099], [9.423, 4.37, 1.818], [12.724, 3.693, 10.568]], "Te": [[4.046, 11.347, 3.14], [13.006, 8.97, 4.394], [4.619, 8.906, 5.768], [12.121, 4.55, 6.65], [9.548, 1.703, 2.803], [11.003, 13.286, 4.174], [2.764, 13.911, 0.542], [4.59, 10.258, 0.567], [0.096, 2.535, 1.314], [6.54, 10.659, 6.968], [2.977, 13.124, 5.943], [3.768, 2.592, 4.593], [0.209, 6.766, 1.656], [8.886, 9.942, 5.563], [12.865, 5.775, 13.543], [6.686, 14.072, 0.406], [1.783, 4.959, 7.497], [10.107, 13.451, 8.171], [4.611, 12.971, 11.997], [14.631, 6.651, 9.918], [4.847, 2.597, 10.311], [7.392, 3.019, 6.806], [8.066, 5.676, 3.673], [5.275, 4.86, 5.669], [2.166, 1.615, 14.128], [8.153, 11.312, 0.023], [11.477, 1.657, 9.452], [12.7, 2.333, 3.39], [0.984, 9.891, 7.189], [8.742, 6.815, 11.436], [10.522, 12.908, 14.669], [6.908, 2.078, 3.503], [11.716, 5.451, 2.555], [14.275, 6.014, 5.886], [13.701, 13.542, 7.862], [5.357, 1.696, 1.214], [3.449, 8.423, 10.181], [0.86, 9.183, 13.043], [11.041, 2.551, 13.997], [13.134, 10.602, 10.211], [1.96, 0.225, 3.821], [6.197, 13.03, 3.566], [3.538, 4.672, 1.234], [9.657, 0.295, 5.869], [1.173, 14.028, 11.542], [4.665, 7.117, 7.941], [13.448, 14.359, 14.58], [1.159, 11.636, 9.862], [10.491, 9.24, 12.987], [2.918, 6.552, 4.662], [0.105, 11.48, 2.008], [10.975, 5.98, 8.762], [8.215, 11.519, 10.797], [8.454, 6.413, 7.578], [5.572, 8.212, 12.784], [9.021, 2.605, 10.204], [3.974, 11.778, 8.44], [0.42, 2.829, 8.64], [7.008, 7.293, 0.419], [9.74, 9.78, 9.257]]}}, "structure_relaxed_by_dft": {"cubic_cell_side_angstrom": 14.975, "positions_angstrom": {"As": [[14.601, 11.879, 6.172], [6.779, 14.821, 12.687], [7.854, 8.378, 9.651], [6.386, 0.397, 9.421], [0.538, 13.006, 14.573], [10.459, 7.235, 4.286], [13.697, 0.319, 12.062], [7.558, 3.413, 13.428], [9.191, 1.629, 12.821], [14.31, 2.711, 12.45], [1.575, 5.375, 11.94], [5.927, 0.802, 6.993], [5.515, 1.994, 12.933], [0.769, 1.607, 5.883], [4.202, 14.248, 9.845], [1.545, 2.916, 11.338], [9.921, 8.768, 2.427], [3.834, 2.103, 7.203], [8.325, 11.84, 2.738], [1.205, 4.778, 2.607], [2.654, 8.891, 1.523], [11.282, 4.595, 12.113], [13.42, 14.946, 3.856], [3.735, 5.777, 10.755], [4.204, 7.153, 2.444], [7.136, 4.843, 11.386], [13.456, 0.675, 6.198], [2.107, 0.344, 7.563], [5.1, 5.461, 12.816], [12.319, 11.248, 14.109], [11.671, 10.482, 2.957], [13.282, 10.029, 1.096], [9.267, 5.911, 14.631], [13.64, 8.059, 12.106], [12.585, 10.463, 6.612], [7.671, 12.931, 8.592], [11.225, 7.451, 0.202], [7.852, 9.592, 3.577], [1.933, 7.469, 14.614], [13.803, 9.073, 8.335], [9.74, 4.62, 1.906], [13.082, 3.789, 10.577]], "Te": [[4.073, 11.475, 3.19], [13.273, 9.013, 4.518], [4.654, 8.806, 5.876], [12.337, 4.903, 6.829], [9.787, 1.95, 2.502], [10.896, 14.009, 3.747], [2.605, 14.397, 0.541], [4.566, 10.493, 0.57], [0.064, 2.689, 1.393], [6.83, 10.771, 7.221], [3.024, 13.371, 5.904], [3.79, 2.563, 4.591], [0.079, 6.939, 1.471], [9.174, 10.2, 5.755], [13.057, 5.843, 13.755], [6.721, 14.32, 0.355], [1.709, 5.045, 7.631], [10.176, 13.416, 7.977], [4.781, 13.168, 12.175], [0.044, 6.691, 10.268], [5.011, 2.482, 10.381], [7.388, 3.014, 6.797], [8.297, 5.628, 3.84], [5.475, 4.821, 5.79], [2.193, 1.929, 14.461], [8.211, 11.392, 0.114], [11.745, 1.799, 9.402], [13.007, 2.575, 3.689], [1.132, 10.094, 7.52], [8.79, 6.895, 11.79], [10.514, 13.009, 14.918], [7.19, 2.157, 3.341], [11.993, 5.644, 2.816], [14.566, 6.335, 6.095], [13.853, 13.67, 7.929], [5.475, 1.737, 1.153], [3.884, 8.357, 10.456], [0.604, 9.374, 13.335], [11.297, 2.74, 14.0], [13.517, 10.71, 10.456], [1.979, 0.33, 3.87], [6.232, 13.154, 3.569], [3.472, 4.876, 1.291], [9.758, 0.252, 5.95], [1.137, 14.331, 11.763], [5.037, 7.005, 8.028], [13.526, 14.727, 14.697], [1.156, 11.911, 10.055], [10.711, 9.283, 13.341], [2.883, 6.944, 4.714], [14.871, 11.927, 2.012], [11.143, 6.308, 8.914], [8.485, 11.783, 10.817], [8.466, 6.544, 7.927], [5.671, 7.942, 13.384], [9.314, 2.585, 10.379], [4.059, 12.0, 8.449], [0.619, 2.803, 8.782], [7.07, 6.988, 0.718], [10.046, 9.867, 9.571]]}}, "run_times": ["melt and quench on a learned NEP in LAMMPS, and an anneal on PET-MAD-S 1.6, 6 runs (98 to 102 atoms): 855 to 1,251 s each on 4 vCPUs (AMD EPYC, Intel Xeon).", "r²SCAN+rVV10 relaxation in VASP, 6 runs (98 to 102 atoms): 991 to 1,653 s each on 16 vCPUs (AMD EPYC, Intel Xeon).", "r²SCAN response to a field in VASP, with no result, 3 runs: 79 to 4,551 s each on 16 vCPUs (AMD EPYC, Intel Xeon).", "r²SCAN+rVV10 elastic constants in VASP, 6 runs (98 to 102 atoms): 1,029 to 1,365 s each on 16 vCPUs (AMD EPYC, Intel Xeon).", "HSE06 levels in VASP, 4 runs (98 to 102 atoms): 113 to 462 s each on 16 vCPUs (AMD EPYC).", "r²SCAN optical spectrum in VASP, 4 runs (98 to 102 atoms): 667 to 1,013 s each on 16 vCPUs (AMD EPYC).", "r²SCAN response to a field in VASP (98 atoms): 7,473 s on 16 vCPUs (AMD EPYC)."]}